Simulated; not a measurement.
{"formula": "C20H17NO", "space_group": "P-1", "property": "refractive index and optical absorption", "method": {"name": "r²SCAN+rVV10 by independent particles, moved to HSE06's gap, without excitons, local fields, phonons or spin–orbit coupling", "program": "dft", "known_error": "In our tests on three crystals of molecules or rare-gas atoms the refractive index was 6 to 9% too high, partly because their relaxed cells are denser than the measured ones."}, "notes": ["Local fields, which are strong in a molecule or a molecular ion, would lower the index most along its bonds, and can halve the birefringence, though they hardly changed a carbonate's.", "The onsets rest on HSE06's gap, which is too narrow in such crystals, and leave out excitons, which lower a real edge and so take back much of that error, or reverse it. In our two tests, that gap lay 0.3 and 0.4 eV above the measured edge of absorption.", "Coordinates of k are in the reciprocal axes of the conventional cell.", "The remaining notes are on the crystal's structure and ground state.", "In a crystal of molecules, the gap in r²SCAN+rVV10 was typically 35 to 45% narrower than by G₀W₀ in our tests."], "values": {"refractive_index_at_long_wavelengths": 1.82, "electronic_permittivity": 3.32, "refractive_index_at_589_nm": 1.88, "refractive_index_at_589_nm_by_polarisation": {"at 36° from a": 1.67, "at 29° from b": 1.94, "at 16° from c": 2.01}, "birefringence_at_long_wavelengths": 0.304, "birefringence_at_589_nm": 0.346, "abbe_number": 18, "onset_of_direct_absorption_at_1_per_μm_eV": 4.09, "onset_above_band_gap_eV": 0.05, "onset_of_direct_absorption_at_10_per_μm_eV": 4.27, "direct_absorption_at_589_nm_per_μm": 0, "efficiency_of_an_ideal_solar_cell_0.5_μm_thick_by_direct_absorption_percent": 0.0}, "structure": {"cell": {"a": 7.635, "b": 10.1, "c": 11.23, "alpha": 115.61, "beta": 111.42, "gamma": 90.59}, "sites": [["C", "2i", 0.0509, 0.4271, 0.1219], ["C", "2i", 0.0648, 0.6421, 0.3857], ["C", "2i", 0.0966, 0.4732, 0.7088], ["C", "2i", 0.1005, 0.5827, 0.8401], ["C", "2i", 0.1809, 0.9081, 0.801], ["C", "2i", 0.2101, 0.5443, 0.2156], ["C", "2i", 0.2175, 0.6506, 0.3485], ["C", "2i", 0.2206, 0.0585, 0.6793], ["C", "2i", 0.2432, 0.0512, 0.8051], ["C", "2i", 0.2649, 0.481, 0.6731], ["C", "2i", 0.2831, 0.2028, 0.5593], ["C", "2i", 0.2865, 0.3421, 0.559], ["C", "2i", 0.2862, 0.0775, 0.4401], ["C", "2i", 0.2928, 0.1914, 0.6881], ["C", "2i", 0.2797, 0.9482, 0.19], ["C", "2i", 0.2952, 0.0867, 0.3221], ["C", "2i", 0.3073, 0.3531, 0.4451], ["C", "2i", 0.3123, 0.2276, 0.3286], ["C", "2i", 0.3334, 0.1823, 0.9358], ["C", "2i", 0.397, 0.3111, 0.9352], ["H", "2i", 0.045, 0.3447, 0.018], ["H", "2i", 0.0719, 0.7236, 0.49], ["H", "2i", 0.0573, 0.836, 0.7011], ["H", "2i", 0.1437, 0.9288, 0.8917], ["H", "2i", 0.1462, 0.9611, 0.5746], ["H", "2i", 0.1313, 0.9115, 0.1082], ["H", "2i", 0.2256, 0.6726, 0.9126], ["H", "2i", 0.2959, 0.8441, 0.8072], ["H", "2i", 0.2853, 0.9701, 0.4401], ["H", "2i", 0.3158, 0.4612, 0.4473], ["H", "2i", 0.3288, 0.5525, 0.1862], ["H", "2i", 0.3441, 0.7387, 0.4241], ["H", "2i", 0.3282, 0.2408, 0.2421], ["H", "2i", 0.3174, 0.8556, 0.2135], ["H", "2i", 0.3567, 0.1851, 0.0381], ["H", "2i", 0.3708, 0.9683, 0.1416], ["H", "2i", 0.467, 0.4142, 0.0361], ["O", "2i", 0.376, 0.5998, 0.7276], ["N", "2i", 0.3805, 0.3163, 0.8151]], "relaxed_in": "r²SCAN+rVV10", "starting_structure": "a measured one from the Crystallography Open Database"}, "ground_state": {"method": "r²SCAN+rVV10", "program": "dft", "energy_above_hull_meV_per_atom": 167, "magnetic_order": "none"}, "notes_on_the_results": {"notes": ["Every transition is moved up by 0.87 eV, which makes the least direct gap 4.06 eV, as in HSE06. That is also its band gap, to within 0.02 eV.", "The transition across r²SCAN+rVV10's least direct gap, at the zone-boundary point k = (0.5, 0, 0), is forbidden or nearly so: its Kane energy 2|p|²/m is under 0.01 eV. The first transition at that point whose mean Kane energy is 1 eV or more lies 0.86 eV higher.", "Some polarisation reaches 1 per μm at 4.07 eV, and at 4.17 eV all of them do, a spread of 0.10 eV. The first polarisation lies at 13° from b and the last at 23° from a, 89° apart.", "Up to 11 eV, the mean ε₂, smoothed by 0.1 eV, has peaks of 5.7 at 4.9 eV, 3.9 at 6.0 eV and 1.2 at 7.6 eV.", "The remaining notes are on the crystal's structure and ground state.", "Its volume ends 9% smaller than in the measured structure from which it began. The calculation leaves out thermal and zero-point expansion."]}, "run_times": {"this_property": ["HSE06 single point with band energies (78 atoms, 8 k-points, bands at 5 k-points): 39 s on 32 vCPUs (Intel Xeon).", "r²SCAN+rVV10 single point with independent-particle optics (78 atoms, 36 k-points, 287 bands, k·p interpolation between the k-points): 46 s on 16 vCPUs (AMD EPYC).", "r²SCAN+rVV10 single point with independent-particle optics (78 atoms, 36 k-points, 1 k-point for the optics, 107 empty bands): 97 s on 16 vCPUs (Intel Xeon).", "Together these used 59 vCPU-minutes."]}}